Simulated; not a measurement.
{"formula": "ZrS3", "space_group": "Cmcm", "property": "point defect", "of": {"defect": "interstitial H"}, "method": {"name": "HSE06 supercell at one k-point, with the atoms held where r²SCAN+rVV10 left them after a search in PBEsol, and corrected for its size", "program": "VASP 6.6.1, with our DFT code for the band gap and the permittivities, and pydefect 0.10.1 for the correction"}, "notes": ["Charges from +1 to −1 were calculated, in a supercell of 48 atoms whose images lie 10.1 Å apart. There, at one mean-value k-point, away from Γ, VASP relaxed 13 defect structures with PBEsol, and then, with r²SCAN+rVV10, the best at each charge that the defect held. A relaxation stops, often at its first step in the second functional, once it is predicted to gain under 4 meV more in the first or 8 meV in the second, and that gain is counted. One that runs out of steps may have up to 50 meV left. The size correction (after Kumagai and Oba) uses a static permittivity of 5.6 to 15.1 by axis.", "Only its likeliest places were calculated, so a lower one may have been missed. Only the nearest neighbours are listed, so longer bonds may be left out.", "The remaining notes are on the crystal's structure and ground state.", "The gap in r²SCAN+rVV10 is typically 20 to 30% too narrow, by our tests."], "caution": "The crystal's structure or ground state is in some doubt; see the notes after the results.", "structure": {"cell": {"a": 5.144, "b": 18.237, "c": 3.637}, "sites": [["Zr", "4c", 0, 0.1742, 0.25], ["S", "4c", 0, 0.7233, 0.25], ["S", "8g", 0.2015, 0.9118, 0.25]], "relaxed_in": "r²SCAN+rVV10", "starting_structure": "a calculated one from the Alexandria database"}, "values": {"host_band_gap_eV": 1.82, "stable_charges": [1, -1], "transition_levels": [{"charges": "+1/-1", "above_valence_band_eV": 1.17, "below_conduction_band_eV": 0.65}]}, "ground_state": {"method": "r²SCAN+rVV10", "program": "our DFT code", "energy_above_hull_meV_per_atom": 7, "magnetic_order": "none"}, "notes_on_the_results": {"notes": ["VASP then ran HSE06 on four of the defect's structures and on the perfect cell, with the atoms held. Those are the states that were stable in r²SCAN or might become so, and the hybrid hasn't tested any other charge. The valence-band top is the perfect cell's highest level, moved by r²SCAN's step from its k-point to the true top, and the gap of 1.8 eV is HSE06's by our DFT code.", "As the Fermi level rises through the gap, the defect's charge goes from +1 to −1. (+1/−1) lies 1.17 eV above the valence-band top and 0.65 eV below the conduction-band bottom. It takes more than one electron at once (negative U), and there the charge 0 lies 0.13 eV higher.", "Counting from the valence-band top, the study from r²SCAN+rVV10's energies, in the same gap, has (+1/−1) at 1.04 eV.", "At a charge of +1, it has 1 S at 1.38 Å. At a charge of −1, it has 1 S at 1.37 Å.", "In r²SCAN+rVV10 the lowest state at a charge of −1 came from the proton's own structure, and lies 0.18 eV below the best from the other starting structures. From +1 to that state the H stays bonded to S, and one S–S bond lengthens from 2.07 to 2.86 Å.", "The remaining notes are on the crystal's structure and ground state.", "The crystal lies 7 meV per atom above another structure of this formula, one from the Materials Project in space group P2_1/m."], "on_the_method": {"known_error": "This sort of defect wasn't checked systematically, but donors' levels deeper than 0.1 eV were 0.3 eV from measured ones on average, and anion vacancies' 0.5 eV."}}, "run_times": {"this_property": ["Our DFT code, r²SCAN single point, 2 runs (8 atoms): 4 s (60 k-points) and 17 s (200 k-points) on 4 vCPUs.", "Our DFT code, r²SCAN single point with band energies, 2 runs (8 atoms, 60 k-points): 6 s (bands at 4 k-points) and 22 s (bands at 83 k-points) on 4 vCPUs.", "Our DFT code, HSE06 single point with band energies (8 atoms, 96 k-points, bands at 1 k-point): 38 s on 16 vCPUs (AMD EPYC).", "Our DFT code, r²SCAN single point with band energies (8 atoms, 140 k-points, bands at 4 k-points): 6 s on 4 vCPUs (AMD EPYC).", "Our DFT code, r²SCAN DFPT Γ-point phonons, permittivity and Born charges with their ground state (8 atoms, 120 k-points, further k-points of its own for the field's response): 26 s on 16 vCPUs (AMD EPYC).", "pydefect, finite-size charge corrections, 17 runs: 1 to 4 s each on 4 vCPUs, summing to 36 s.", "Its runs, timed or not, include those on the perfect crystal, and the semilocal search for the defect's structures."]}}